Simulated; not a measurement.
{"formula": "La4RuAu3", "space_group": "Pm", "property": "optical response and colour of a metal", "method": {"name": "r²SCAN", "program": "dft", "known_error": "In our tests on 21 metals, its reflectance near 633 nm missed the measured one by 4 percentage points in the median, but by 19 to 28 in copper, TiN and AuAl₂, and in an earlier test by 38 in VN."}, "notes": ["The spectrum is that of independent particles, without local fields or spin–orbit coupling. The free electrons' damping isn't calculated, but taken as 0.1 eV. The transitions between bands are smeared by 0.1 eV, and their lifetimes, which would smooth peaks and dips, are left out.", "A reflectance is a flat surface's at normal incidence, and the colour is that of its mirror reflection in daylight. They and ε are means over polarisations. The film is free-standing and has that mean ε, and the sunlight is AM1.5G. The sphere is far smaller than the wavelength, and a value for a range is a mean over photon energy.", "r²SCAN puts the filled d bands of Au too high, so any transitions from them begin too low, in a true metal by some tenths of an eV. r²SCAN misplaces the f levels of La, so the transitions from or to them are unreliable.", "The lowest plasmon is taken as the first energy at which ε₁ rises through zero with an ε₂ under 2, or under 5 if that zero is sharp. The strongest peak of energy loss can lie far higher. Over 8 eV ε₁ often grazes zero, so the plasmon can be many eV wide, and another zero could have counted. Its energy hasn't been tested against measurement."], "values": {"unscreened_plasma_energy_of_free_electrons_eV": 2.65, "least_unscreened_plasma_energy_over_polarisations_eV": 2.43, "polarisation_of_plasmon_and_onset": "in the direction in which the crystal conducts best", "lowest_plasmon_eV": 11.22, "interband_onset_eV": null, "reflectance_percent": {"450 nm": 48, "550 nm": 51, "633 nm": 55, "650 nm": 55}, "permittivity_at_633_nm": {"ε1": -2.9, "ε2": 17}, "interband_ε2": {"0.5 eV": 74, "0.75 eV": 52, "1 eV": 35, "1.25 eV": 28, "1.5 eV": 23, "2 eV": 16, "3 eV": 10, "5 eV": 6.9}, "plasmonic_quality_−ε1/ε2_at_633_nm": 0.18, "colour_CIELAB": {"L*": 77, "a*": 1, "b*": 4, "C*": 4}, "sunlight_absorbed_by_an_opaque_piece_percent": 43, "daylight_through_a_10_nm_film_percent": 29, "width_of_hyperbolic_range_eV": 0.0, "absorption_of_a_small_sphere_in_water_um2_per_um3": {"400 to 700 nm": 20, "700 to 1350 nm": 5.8}, "mean_interband_ε2_from_800_to_2500_nm": 40}, "structure": {"cell": {"a": 5.834, "b": 4.782, "c": 7.696, "beta": 92.89}, "sites": [["La", "1a", 0, 0, 0], ["La", "1a", 0.2498, 0, 0.5225], ["La", "1b", 0.5003, 0.5, 0.8651], ["La", "1b", 0.7194, 0.5, 0.3887], ["Ru", "1a", 0.6366, 0, 0.6453], ["Au", "1a", 0.5164, 0, 0.1508], ["Au", "1b", -0.0076, 0.5, 0.7376], ["Au", "1b", 0.2104, 0.5, 0.2261]], "relaxed_in": "r²SCAN", "starting_structure": "a guess, made by putting other elements into another crystal's structure, and relaxing or resizing it with learned potentials"}, "ground_state": {"method": "r²SCAN", "program": "dft", "energy_above_hull_meV_per_atom": 0, "magnetic_order": "none"}, "notes_on_the_results": {"notes": ["The free electrons' plasma energy is 2.65 eV (2.9 at 27° from c, 2.6 at 30° from a and 2.4 along b). The plasmon is given for light polarised in the direction in which the crystal conducts best. That polarisation's ε₁ first rises through zero at 4.13 eV, but with an ε₂ of 6.2 that is too damped to count as a plasmon. The lowest zero that is sharp, or has little loss, is the plasmon at 11.22 eV.", "For light polarised in the direction in which the crystal conducts best, the ε₂ of the transitions between bands is already over 1 at 0.3 eV, the lowest energy that is looked at, so no onset is given. A clear window, in which it stays under 1 just above the plasmon, is looked for only where the plasmon lies under 5 eV.", "At 633 nm, depending on the polarisation, the reflectance runs from 50 to 58%, a contrast of 8 points.", "The absorption of a small sphere of it in water has no strong, clear peak between 0.5 and 5 eV, but rises to 61 μm² per μm³ by 5 eV. The sphere's plasmon needs ε₁ near −3.5 and a small ε₂.", "From 2.29 eV to 3.16 eV, ε₁ is negative for one polarisation and positive for another, and that is the widest of several such stretches. But to count as hyperbolic it has to be larger in size than ε₂ in both, and no such range is 0.05 eV wide. Within that stretch it comes nearest at 2.56 eV, where ε is −4.6 + 14i at 21° from a and 2.0 + 12i along b."]}, "run_times": {"this_property": ["r²SCAN single point with independent-particle optics (8 atoms, 288 k-points, 72-point k-mesh for the optics, 173 bands, k·p interpolation between the k-points): 2.8 min on 4 vCPUs (AMD EPYC)."]}}